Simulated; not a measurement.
{"property": "hyperfine couplings of a paramagnetic defect, as ESR and ENDOR would see them", "host": "wurtzite ZnO", "formula": "ZnO", "defect": "Ag on a site of Zn next to N on a site of O", "symbol": "Ag_Zn–N_O", "charge": 3, "spin_S": "1/2", "method": "Every coupling is calculated by DFT, and not measured, in the plane-wave PAW program VASP 6.6.1 (a patched build), with the tensors as in Szász, Hornos, Marsman and Gali (Phys. Rev. B 88, 075202). Each is under its method's name: the screened hybrid HSE06; DD-PBE0, an unscreened hybrid with a share of 1/ε∞ = 0.229 of exact exchange (with ε∞ from r²SCAN in our DFT code); the meta-GGA r²SCAN; or the GGA PBEsol. With less exact exchange a trapped carrier tends to spread further. The cell has 140 sites, on r²SCAN's lattice from our DFT code, with the Γ point alone, a cutoff of 400 eV and the PAW files Ag_sv_GW, N, O and Zn_GW. The starting structure and the spin came from an earlier search over sites, shapes and spins, in r²SCAN and HSE06 in our DFT code. HSE06 relaxed it at that spin, aiming at forces under 0.05 eV/Å. Each method was then made self-consistent at that one structure and spin, from HSE06's orbitals. To show the one k-point's error, which is probably smaller in the hybrids, PBEsol was also run on a 2×2×2 Monkhorst–Pack mesh. The contact term includes VASP's perturbative term for the core's polarisation at Ag, N and O, which VASP finds with a GGA's potential in every method. It leaves out the frozen core's polarisation at Zn. The calculation is scalar-relativistic, with no spin–orbit coupling, and so has no g shift and no orbital term. It has no vibrations either. Nuclear spins, moments and abundances are from EasySpin's table, after Stone (IAEA INDC(NDS)-0658 and 0650). For Zn the quadrupole moment is from Stone's later table (INDC(NDS)-0833).", "lab_check": "For transition-metal guests' own nuclei, the method missed its check against 28 measured couplings: HSE06's median error in a coupling's size was 39%, with 8 within 30%. DD-PBE0's was 39%, r²SCAN's 51% and PBEsol's 48%. Even the 16 d³ and d⁵ ions of V to Fe, which have little orbital moment, were all too small in size in HSE06, by 30 to 57%. The 5 d⁷ and d⁸ ions of Co, Ni and Cu, whose orbital term is left out, were all too large, by 15 to 216%. For nuclei other than transition-metal guests' own, the method passed its check against 73 measured couplings of 45 centres: HSE06's median error in a coupling's size was 7%, with 65 within 30%. DD-PBE0's was 7%, r²SCAN's 10% and PBEsol's 19%. HSE06's median error in 16 measured quadrupole couplings' sizes was 8%, and 58 of 71 centres had the point group of their source's model. Signs weren't checked, and many of the measured values were read from abstracts or from others' tables. Another 8 measured centres have no finished calculation.", "known_error": "In tests in HSE06 on a few centres, the largest coupling of the atom with the most spin changed by up to 7% in a cell twice as large (5 centres, in SiC, AlN, Si₃N₄ and HfO₂), by up to 3% with a higher cutoff and finer grids (9 centres), and by under 1% when relaxed further (10). In the first two of those tests, weaker couplings changed by up to 11% and 6%. All of those were at the Γ point. For five more centres in smaller cells of InGaZnO₄, In₂O₃ and ZnO, three of them at a mean-value point, the higher cutoff and finer grids changed none by over 4%. In narrower gaps the spin reaches further, and the errors are larger: for Se⁺ in Si, in PBEsol, 512 sites on a mesh changed the nearest Si's coupling by about 20%, and a weaker one by over a factor of two. Each PAW file was tested on a few small radicals or free ions, against all-electron X2C in PySCF in the same functional, with the coupling's operator by our own code. Each isotope below has VASP's error in a for the worst test with s-like spin, and for the worst with pure p or d spin, whose a comes from polarisation alone, where there was such a test. Those errors are percentages of the all-electron HSE06 value, and a positive one lies on the side away from zero. With p or d spin, much of r²SCAN's and PBEsol's difference from HSE06 in a is this error in the core's treatment, so b and the atoms' spins compare the functionals more fairly. The field gradients weren't tested in that way. Quadrupole couplings of B, Zn, Ga, Ge and In may be somewhat off. Searching 61 defects again, with three times the random moves, found a lower state at 7 of their 183 stable charges (4%).", "definitions": "Couplings are for H = S·A·I, with the state's whole spin S, and include the sign of the isotope's magnetic moment. The isotropic part a is the contact term. The axial part b is half of the dipolar principal value of largest size, so an axial tensor has a + 2b along its axis and a − b across it. At g = 2, 28.0 MHz splits a line by 1 mT. Vzz is the electric field gradient's principal value of largest size, and η is |Vxx − Vyy|/|Vzz|. In the methods other than HSE06, b and Vzz are from the principal values whose axes lie nearest to HSE06's. An atom's spin is the net spin, in electrons, of all the space that is nearer to it than to any other atom, so a vacancy's is shared among its neighbours. The parts by angular momentum are those within its PAW sphere, which misses much of a diffuse orbital and can take in some of a neighbour's. Places are in Å from the defect's middle. They and the axes are in the Cartesian frame of the primitive cell below. A small v is a vacancy.", "notes": ["Spin lies in the d shell of Ag. Except in high-spin d⁵ and octahedral d³, the missing orbital term can change its couplings by up to a factor of three, or even their sign."], "structure_in_HSE06": {"in_words": "One Ag lies 0.91 Å from a 4-fold site of Zn, with 2 O at 2.00 Å and 1 N at 2.04 Å. One N lies between the sites, with 1 O at 1.23 Å and 1 Ag at 2.04 Å. A 4-fold site of O is empty, 2.45 Å from the Ag and 1.81 Å from the N. Those two atoms are 2.04 Å apart. Of the host's other atoms, these have drawn apart: Zn–O from 1.98 to 2.64 Å.", "atoms_as_element_x_y_z_spin": ["Ag 0.00 -0.91 -1.03 -0.11", "N 0.00 0.96 -0.23 0.81", "O 0.00 1.85 -1.09 0.36", "O 1.95 -1.15 -1.40 -0.05", "O -1.95 -1.15 -1.40 -0.05", "Zn 0.00 2.22 1.98 0.00", "Zn -2.00 -1.22 2.00 0.00", "Zn 2.00 -1.22 2.00 0.00"]}, "spin_on_all_atoms_by_element": {"HSE06": {"Ag": -0.11, "N": 0.81, "O": 0.27, "Zn": 0.02}, "DD-PBE0": {"Ag": -0.1, "N": 0.8, "O": 0.27, "Zn": 0.02}, "r²SCAN": {"Ag": -0.03, "N": 0.74, "O": 0.27, "Zn": 0.02}, "PBEsol": {"Ag": 0.0, "N": 0.68, "O": 0.29, "Zn": 0.03}, "PBEsol on the mesh": {"Ag": 0.0, "N": 0.68, "O": 0.29, "Zn": 0.03}}, "isotopes": {"¹⁴N": {"I": "1", "γ/2π_MHz/T": 3.078, "Q_barn": 0.02044, "natural_abundance_percent": 99.632, "tests_on_radicals": {"with s-like spin": {"all_electron_a_in_HSE06_MHz": 127, "VASP's_error_percent": {"HSE06": 2, "r²SCAN": 13, "PBEsol": 5}}, "with pure p spin": {"all_electron_a_in_HSE06_MHz": 26.2, "VASP's_error_percent": {"HSE06": 6, "r²SCAN": 67, "PBEsol": 22}}, "VASP's_error_in_b_in_HSE06_percent": 3}}, "¹⁰⁷Ag": {"I": "1/2", "γ/2π_MHz/T": -1.731, "natural_abundance_percent": 51.839, "tests_on_radicals": {"with pure d spin": {"all_electron_a_in_HSE06_MHz": 108, "VASP's_error_percent": {"HSE06": 2}}, "with s-like spin": {"all_electron_a_in_HSE06_MHz": -1759, "VASP's_error_percent": {"HSE06": 1, "r²SCAN": 1, "PBEsol": 0}}, "VASP's_error_in_b_in_HSE06_percent": 1}}, "¹⁷O": {"I": "5/2", "γ/2π_MHz/T": -5.774, "Q_barn": -0.0256, "natural_abundance_percent": 0.038, "tests_on_radicals": {"with s-like spin": {"all_electron_a_in_HSE06_MHz": -275, "VASP's_error_percent": {"HSE06": 3, "r²SCAN": 15, "PBEsol": 6}}, "with pure p spin": {"all_electron_a_in_HSE06_MHz": -58.8, "VASP's_error_percent": {"HSE06": 5, "r²SCAN": 69, "PBEsol": 19}}, "VASP's_error_in_b_in_HSE06_percent": 2}}, "⁶⁷Zn": {"I": "5/2", "γ/2π_MHz/T": 2.669, "Q_barn": 0.122, "natural_abundance_percent": 4.1, "tests_on_radicals": {"with s-like spin": {"all_electron_a_in_HSE06_MHz": 577, "VASP's_error_percent": {"HSE06": -2, "r²SCAN": -1, "PBEsol": 0}}, "VASP's_error_in_b_in_HSE06_percent": 3}}}, "about_the_shells": "No symmetry was imposed on the runs. The approximate point group has those of the crystal's operations that keep the nearby atoms within 0.07 Å (0.2 Å in a flexible network, if its bonds match), and the main spins and their couplings within 15%, in HSE06 or on a mesh if one was run. Spins and tensors are averaged over it, since the supercell and its k-point often have less symmetry than the defect. Where they split like nuclei by more than that, the group found is too low. A shell is the nuclei of one element that lie about as far from the defect's middle and whose principal values match within about 5% of the largest, by symmetry or by chance. Its values are their mean, and its place, neighbours and axis are those of one of them. Only the defect's own atoms, those with the most spin and the most strongly coupled are given, and none that lies nearly as close to the defect's image in the next cell. The values are for one frozen structure, whose spin can be gathered on fewer atoms than ESR finds. A real centre that hops or tunnels between like distortions shows their average, and one on another of the host's sites may differ.", "approximate_point_group": "Cs", "shells": [{"nucleus": "¹⁴N", "count": 1, "role": "the defect's own and the one with the most spin in HSE06", "place_Å": "0.00 0.96 -0.23", "neighbours": "1 O at 1.23 Å and 1 Ag at 2.04 Å", "spin_on_each_atom": {"HSE06": 0.814, "DD-PBE0": 0.8, "r²SCAN": 0.743, "PBEsol": 0.682, "PBEsol on the mesh": 0.681}, "spin_in_its_sphere_in_HSE06": {"s": 0.016, "p": 0.557}, "isotropic_a_MHz": {"HSE06": 18.3, "DD-PBE0": 17.6, "r²SCAN": 42.1, "PBEsol": 12.8, "PBEsol on the mesh": 12.8}, "core's_part_of_a_in_HSE06_MHz": -46.9, "axial_b_MHz": {"HSE06": 36.0, "DD-PBE0": 36.1, "r²SCAN": 37.7, "PBEsol": 34.6, "PBEsol on the mesh": 34.6}, "principal_values_in_HSE06_MHz": [90.3, -30.9, -4.55], "axis_of_b_in_HSE06": "1.00 0.00 0.00", "quadrupole_coupling_eQVzz/h_MHz": {"HSE06": 4.07, "DD-PBE0": 4.05, "r²SCAN": 3.48, "PBEsol": 3.42, "PBEsol on the mesh": 3.41}, "η_in_HSE06": 0.83}, {"nucleus": "¹⁰⁷Ag", "count": 1, "role": "the defect's own", "place_Å": "0.00 -0.91 -1.03", "from_the_nearest_atom_with_the_most_spin_Å": 2.04, "neighbours": "2 O at 2.00 Å and 1 N at 2.04 Å", "spin_on_each_atom": {"HSE06": -0.106, "DD-PBE0": -0.095, "r²SCAN": -0.03, "PBEsol": 0.0, "PBEsol on the mesh": 0.0}, "spin_in_its_sphere_in_HSE06": {"p": 0.001, "d": -0.104, "f": 0.001}, "isotropic_a_MHz": {"HSE06": -10.2, "DD-PBE0": -6.91, "r²SCAN": 13.7, "PBEsol": 16.2, "PBEsol on the mesh": 15.8}, "core's_part_of_a_in_HSE06_MHz": -3.93, "axial_b_MHz": {"HSE06": 6.4, "DD-PBE0": 5.76, "r²SCAN": 2.54, "PBEsol": 0.76, "PBEsol on the mesh": 0.75}, "principal_values_in_HSE06_MHz": [-22.9, -10.3, 2.61]}, {"nucleus": "¹⁷O", "count": 1, "place_Å": "0.00 1.85 -1.09", "from_the_nearest_atom_with_the_most_spin_Å": 1.23, "neighbours": "1 N at 1.23 Å", "spin_on_each_atom": {"HSE06": 0.36, "DD-PBE0": 0.352, "r²SCAN": 0.304, "PBEsol": 0.292, "PBEsol on the mesh": 0.291}, "spin_in_its_sphere_in_HSE06": {"s": 0.005, "p": 0.287}, "isotropic_a_MHz": {"HSE06": -33.0, "DD-PBE0": -30.3, "r²SCAN": -42.7, "PBEsol": -9.36, "PBEsol on the mesh": -9.32}, "core's_part_of_a_in_HSE06_MHz": 54.2, "axial_b_MHz": {"HSE06": -41.6, "DD-PBE0": -42.1, "r²SCAN": -44.3, "PBEsol": -44.8, "PBEsol on the mesh": -44.8}, "principal_values_in_HSE06_MHz": [-116, 34.8, -17.6], "axis_of_b_in_HSE06": "1.00 0.00 0.00", "quadrupole_coupling_eQVzz/h_MHz": {"HSE06": -6.65, "DD-PBE0": -6.62, "r²SCAN": -6.64, "PBEsol": -6.09, "PBEsol on the mesh": -6.04}, "η_in_HSE06": 0.36}, {"nucleus": "¹⁷O", "count": 2, "place_Å": "1.95 -1.15 -1.40", "from_the_nearest_atom_with_the_most_spin_Å": 3.11, "neighbours": "3 Zn at 1.93 to 2.02 Å and 1 Ag at 2.00 Å", "spin_on_each_atom": {"HSE06": -0.045, "DD-PBE0": -0.041, "r²SCAN": -0.022, "PBEsol": -0.011, "PBEsol on the mesh": -0.011}, "spin_in_its_sphere_in_HSE06": {"s": -0.001, "p": -0.039}, "isotropic_a_MHz": {"HSE06": 2.82, "DD-PBE0": 2.06, "r²SCAN": -0.14, "PBEsol": -3.81, "PBEsol on the mesh": -4.02}, "core's_part_of_a_in_HSE06_MHz": -6.68, "axial_b_MHz": {"HSE06": 7.47, "DD-PBE0": 6.82, "r²SCAN": 3.48, "PBEsol": 1.77, "PBEsol on the mesh": 1.75}, "principal_values_in_HSE06_MHz": [17.8, -4.83, -4.47], "axis_of_b_in_HSE06": "0.72 -0.50 -0.48", "quadrupole_coupling_eQVzz/h_MHz": {"HSE06": -2.66, "DD-PBE0": -2.63, "r²SCAN": -2.57, "PBEsol": -2.54, "PBEsol on the mesh": -2.53}, "η_in_HSE06": 0.08}, {"nucleus": "¹⁷O", "count": 1, "place_Å": "0.00 -3.73 -1.34", "from_the_nearest_atom_with_the_most_spin_Å": 4.82, "neighbours": "4 Zn at 1.98 to 2.01 Å", "spin_on_each_atom": {"HSE06": -0.015, "DD-PBE0": -0.014, "r²SCAN": -0.009, "PBEsol": -0.006, "PBEsol on the mesh": -0.006}, "spin_in_its_sphere_in_HSE06": {"s": -0.001, "p": -0.013}, "isotropic_a_MHz": {"HSE06": 6.71, "DD-PBE0": 6.2, "r²SCAN": 3.98, "PBEsol": 2.22, "PBEsol on the mesh": 2.17}, "core's_part_of_a_in_HSE06_MHz": -2.05, "axial_b_MHz": {"HSE06": 2.4, "DD-PBE0": 2.24, "r²SCAN": 1.42, "PBEsol": 0.92, "PBEsol on the mesh": 0.92}, "principal_values_in_HSE06_MHz": [11.5, 4.31, 4.3], "axis_of_b_in_HSE06": "0.00 0.99 0.12", "quadrupole_coupling_eQVzz/h_MHz": {"HSE06": 0.99, "DD-PBE0": 0.99, "r²SCAN": 0.97, "PBEsol": 0.96, "PBEsol on the mesh": 0.96}, "η_in_HSE06": 0.33}, {"nucleus": "⁶⁷Zn", "count": 2, "place_Å": "-1.96 2.96 -0.62", "from_the_nearest_atom_with_the_most_spin_Å": 2.82, "neighbours": "3 O at 1.89 to 1.93 Å", "spin_on_each_atom": {"HSE06": 0.009, "DD-PBE0": 0.009, "r²SCAN": 0.01, "PBEsol": 0.013, "PBEsol on the mesh": 0.013}, "spin_in_its_sphere_in_HSE06": {"s": 0.001, "p": 0.003, "d": 0.003}, "isotropic_a_MHz": {"HSE06": 2.92, "DD-PBE0": 3.03, "r²SCAN": 4.63, "PBEsol": 5.78, "PBEsol on the mesh": 5.83}, "axial_b_MHz": {"HSE06": 1.08, "DD-PBE0": 1.1, "r²SCAN": 1.15, "PBEsol": 1.38, "PBEsol on the mesh": 1.38}, "principal_values_in_HSE06_MHz": [5.07, 2.2, 1.48], "axis_of_b_in_HSE06": "0.83 -0.45 -0.32", "quadrupole_coupling_eQVzz/h_MHz": {"HSE06": 44.6, "DD-PBE0": 44.7, "r²SCAN": 43.8, "PBEsol": 43.7, "PBEsol on the mesh": 43.4}, "η_in_HSE06": 0.2}, {"nucleus": "⁶⁷Zn", "count": 1, "place_Å": "0.00 2.22 1.98", "from_the_nearest_atom_with_the_most_spin_Å": 2.55, "neighbours": "3 O at 1.89 to 1.90 Å", "spin_on_each_atom": {"HSE06": 0.004, "DD-PBE0": 0.004, "r²SCAN": 0.001, "PBEsol": 0.002, "PBEsol on the mesh": 0.002}, "spin_in_its_sphere_in_HSE06": {"s": -0.001, "d": 0.002}, "isotropic_a_MHz": {"HSE06": -2.29, "DD-PBE0": -2.17, "r²SCAN": -0.89, "PBEsol": -0.64, "PBEsol on the mesh": -0.62}, "axial_b_MHz": {"HSE06": 0.57, "DD-PBE0": 0.54, "r²SCAN": 0.31, "PBEsol": 0.26, "PBEsol on the mesh": 0.26}, "principal_values_in_HSE06_MHz": [-3.02, -2.7, -1.14], "axis_of_b_in_HSE06": "0.00 0.65 0.76", "quadrupole_coupling_eQVzz/h_MHz": {"HSE06": 51.6, "DD-PBE0": 51.7, "r²SCAN": 50.6, "PBEsol": 50.2, "PBEsol on the mesh": 49.9}, "η_in_HSE06": 0.03}, {"nucleus": "⁶⁷Zn", "count": 2, "place_Å": "1.75 -3.03 -0.73", "from_the_nearest_atom_with_the_most_spin_Å": 4.39, "neighbours": "4 O at 1.91 to 2.00 Å", "spin_on_each_atom": {"HSE06": -0.001, "DD-PBE0": -0.001, "r²SCAN": -0.001, "PBEsol": -0.001, "PBEsol on the mesh": -0.001}, "spin_in_its_sphere_in_HSE06": {"s": 0.001, "p": 0.001, "d": -0.001}, "isotropic_a_MHz": {"HSE06": 2.04, "DD-PBE0": 1.86, "r²SCAN": 1.05, "PBEsol": 0.45, "PBEsol on the mesh": 0.44}, "axial_b_MHz": {"HSE06": 0.14, "DD-PBE0": 0.13, "r²SCAN": 0.1, "PBEsol": 0.07, "PBEsol on the mesh": 0.07}, "principal_values_in_HSE06_MHz": [2.31, 2.02, 1.79], "quadrupole_coupling_eQVzz/h_MHz": {"HSE06": -11.8, "DD-PBE0": -11.8, "r²SCAN": -11.4, "PBEsol": -11.3, "PBEsol on the mesh": -11.2}, "η_in_HSE06": 0.37}], "agreement_between_methods": {"about": "Each is against HSE06. The overlap is 1 − Σ|s − s′|/Σ(|s| + |s′|) over all atoms, and is 1 where their spins are the same. The counts and the mean are over the shells above that have a principal value of 5 MHz or more in HSE06, and the mean is of the changes' sizes, in the principal value whose axis lies nearest to that of HSE06's largest. DD-PBE0 has nearly HSE06's share of exact exchange in this host, so their agreement is little test.", "DD-PBE0": {"overlap_of_the_atoms'_spins": 0.98, "shells_with_the_same_sign_of_a": "6 of 6", "same_strongest_shell": true, "mean_change_in_the_largest_principal_value_percent": 7}, "r²SCAN": {"overlap_of_the_atoms'_spins": 0.9, "shells_with_the_same_sign_of_a": "4 of 6", "same_strongest_shell": true, "mean_change_in_the_largest_principal_value_percent": 55}, "PBEsol": {"overlap_of_the_atoms'_spins": 0.84, "shells_with_the_same_sign_of_a": "4 of 6", "same_strongest_shell": true, "mean_change_in_the_largest_principal_value_percent": 72}}, "host_crystal": {"space_group": "P6_3mc", "primitive_cell_Å": ["3.2354 0.0000 0.0000", "-1.6177 2.8020 0.0000", "0.0000 0.0000 5.2115"], "supercell_matrix": [[2, 4, -1], [1, -3, -1], [-4, -3, -1]], "nearest_image_Å": 12.4}, "run_times": ["a rough start in PBEsol or PBEsol+U, an HSE06 relaxation, and the couplings in HSE06 and then in the three other methods, and in PBEsol on a mesh, in VASP (140 atoms): 10,749 s on 32 vCPUs (Intel Xeon)."]}